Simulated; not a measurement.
{"formula": "EuMgH4", "space_group": "Cmc2_1", "property": "vacancy", "of": {"defect": "H vacancy", "site": ["H", "4a", 0, 0.068, 0.5965], "charge": 0}, "method": {"name": "r²SCAN supercell, relaxed in a fixed cell", "program": "dft", "known_error": "In 25 pure metals the vacancy's energy was 0.3 eV from the measured one on average and up to 1.1 eV off, and five vacancies other than O's in compounds with a gap were 0.2 to 1.1 eV too low; no alloy or metallic compound was checked, and of magnetic compounds only two oxides, whose O vacancies were 0.3 and 0.9 eV too high."}, "notes": ["It is in a ferromagnetic supercell of 72 atoms that repeats every 10.4 Å.", "Without a U, a semilocal functional misjudges the 4f shell of Eu. So a vacancy that changes the number of 4f electrons may be 1 eV or more off, and in an oxide one that adds to them is probably too cheap.", "In the compound the chemical potential of H is at most its element's, and wherever it is lower, the vacancy costs less by as much.", "This functional tends to spread holes that may really be localised, with a distortion and a deep level, and no starting structure was made to localise a single one.", "Only the neutral defect was calculated, though in a crystal with a gap a charged one may cost less.", "An element's sites are numbered in the order in which the structure lists them.", "The remaining notes are on the crystal's structure and ground state.", "r²SCAN can make the volume of a compound of divalent Eu 5% too small.", "r²SCAN puts europium's filled 4f states too high, so the real gap may be much wider than r²SCAN's.", "r²SCAN can choose the wrong magnetic order, or give one to a crystal that really has none."], "caution": "The crystal's structure or ground state is in some doubt; see the notes after the results.", "structure": {"cell": {"a": 3.863, "b": 13.105, "c": 5.542}, "sites": [["Eu", "4a", 0, 0.1516, 0], ["Mg", "4a", 0, 0.4163, 0.0505], ["H", "4a", 0, 0.068, 0.5965], ["H", "4a", 0, 0.2971, 0.2522], ["H", "4a", 0, 0.3322, 0.7725], ["H", "4a", 0, 0.4555, 0.4028]], "relaxed_in": "r²SCAN", "starting_structure": "a calculated one from the Materials Project"}, "values": {"formation_energy_with_its_atom_put_in_its_element_eV": 0.96, "the_same_with_no_atom_moved_eV": 1.17, "element_as": "H₂ molecules", "change_of_net_moment_muB": -1.0}, "ground_state": {"method": "r²SCAN", "program": "dft", "energy_above_hull_meV_per_atom": 0, "magnetic_order": "ferromagnetic"}, "notes_on_the_results": {"notes": ["Of the sites that DFT relaxed, the cheapest is H1.", "Relaxing moves the nearest atoms: 2 Mg by 0.20 Å inwards. The only distance that shortens by 0.4 Å or more, to under 3.6 Å, is Mg–Mg, from 3.86 to 3.45 Å.", "The crystal's gap in r²SCAN is 0.25 eV, and the vacancy leaves 1.0 holes in the valence band or near it. Its filled levels lie in the valence band or near it, so any electrons that it frees lie that low, which doesn't rule out a deep donor. Electrons or holes crowd the band of so small a cell, and an estimate of that, 0.05 eV, has been taken off the energy.", "A learned potential (PET-OMat) gave DFT its first guesses, and found no other low minimum by pushing the atoms around this vacancy. Also relaxed: H2, 0.14 eV higher (its largest move is H's 0.12 Å); H4, 0.17 eV higher (its largest move is H's 0.18 Å); H3, 0.20 eV higher (its largest move is Eu's 0.18 Å).", "The remaining notes are on the crystal's structure and ground state.", "Learned potentials relaxed some other structures of this formula and put them higher, and DFT didn't calculate them, so one may still be lower."]}, "run_times": {"this_property": ["The learned potential PET-OMat, relaxations of a supercell with a vacancy (71 atoms, 4 defect positions): 95 s on 16 vCPUs (AMD EPYC).", "r²SCAN relaxation in a fixed cell, 5 runs (16 k-points, spin-polarised): from 54 s (71 atoms, 4 steps) to 85 s (71 atoms, 5 steps) on 16 vCPUs (Intel Xeon), summing to 6.1 min.", "r²SCAN single point, 13 runs (spin-polarised): from 19 s (71 atoms, 16 k-points) to 3.2 min (71 atoms, 72 k-points) on 16 vCPUs, summing to 18 min.", "r²SCAN single point (12 atoms, 96 k-points, spin-polarised): 14 s on 4 vCPUs (Intel Xeon).", "Together these used 6.8 vCPU-hours.", "Its runs, timed or not, include those on the perfect crystal, but not any shared ones behind its element's energy."]}}